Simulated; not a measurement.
{"formula": "Mn2RhTe6", "space_group": "P-31m", "property": "one free layer's structure and bands, and the energy to peel it off the crystal", "method": {"name": "r²SCAN+rVV10", "program": "dft", "known_error": "Layers with moments or a Hubbard U are all but untested against measurement, and in our tests of r²SCAN+rVV10 on others its exfoliation energies lay within the wide scatter of measurements for three crystals and 35% under the one measurement for a fourth, and of gapless layers only graphene has been compared, whose work function it put 0.3 eV too low."}, "notes": ["Energies are for each Å² that the layer has in the crystal.", "The layer's values leave out spin–orbit coupling.", "The free layer keeps the order of spins that it has within the crystal, though the crystal as a whole is antiferromagnetic, and no other was tried.", "r²SCAN can give a metal moments that the real one lacks, so the layer's may be false, and so may the bands that it has with them.", "The shortest contact between the crystal's layers is Te–Te.", "The layer was relaxed with about 14 Å of vacuum between its images, keeping its symmetry, and wasn't tested for distortions or unstable vibrations. Its cell is converged to about 0.3% by its stress, with any steps made between relaxations in fixed cells.", "The space group and the ground state are the bulk crystal's, as are the sizes of the errors in the later notes, though their warnings about the method hold for the layer too.", "The remaining notes are on the crystal's structure and ground state.", "r²SCAN+rVV10 can give a metal moments that are too large, or that the real one lacks, and can choose the wrong order."], "caution": "Some of these results are doubtful; see the notes after them.", "values": {"exfoliation_energy_meV_per_Å2": 24.5, "exfoliation_energy_meV_per_atom": 110, "exfoliation_energy_without_relaxing_the_layer_meV_per_Å2": 32.7, "layer_band_gap_eV": 0.0, "layer_states_at_fermi_level_per_eV_per_atom": 0.19, "layer_work_function_eV": 4.98, "layer_magnetic_order": "ferromagnetic", "layer_net_moment_μB_per_formula_unit": 5.65, "layer_thickness_between_outermost_nuclei_Å": 3.11, "layer_strain_when_freed_percent": -4.8, "layer_spacing_in_the_crystal_Å": 5.7, "shortest_contact_between_layers_Å": 3.63}, "structure": {"free_layer": {"layer_group_in_its_standard_setting": "p-31m", "cell": {"a": 6.512, "b": 6.512, "gamma": 120.0}, "columns": ["element", "x", "y", "height_Å", "moment_within_its_sphere_μB"], "atoms": [["Mn", 0.3333, 0.6667, 0.0, 3.38], ["Mn", 0.6667, 0.3333, 0.0, 3.38], ["Rh", 0.0, 0.0, 0.0, -0.04], ["Te", 0.0, 0.6678, -1.555, -0.13], ["Te", 0.3322, 0.3322, -1.555, -0.13], ["Te", 0.6678, 0.0, -1.555, -0.13], ["Te", 0.0, 0.3322, 1.555, -0.13], ["Te", 0.3322, 0.0, 1.555, -0.13], ["Te", 0.6678, 0.6678, 1.555, -0.13]], "relaxed_in": "r²SCAN+rVV10"}, "bulk_crystal": {"cell": {"a": 6.844, "c": 5.699}, "sites": [["Mn", "2c", "1/3", "2/3", 0], ["Rh", "1a", 0, 0, 0], ["Te", "6k", 0.3286, 0, 0.2497]], "relaxed_in": "r²SCAN+rVV10", "starting_structure": "a calculated one from the Alexandria database"}}, "ground_state": {"method": "r²SCAN+rVV10", "program": "dft", "energy_above_hull_meV_per_atom": 26, "magnetic_order": "antiferromagnetic"}, "notes_on_the_results": {"notes": ["The layer's energy falls unusually far as it relaxes. That may mean that its electrons have settled in another state than the crystal's, and then its values are false."]}, "run_times": {"this_property": ["r²SCAN+rVV10 single point, 8 runs (spin-polarised): from 8 s (9 atoms, 64 k-points, cell with vacuum) to 2.8 min (18 atoms, 384 k-points) on 16 vCPUs (AMD EPYC), summing to 9.3 min.", "r²SCAN+rVV10 relaxation in a fixed cell, 5 runs (9 atoms, 64 k-points, spin-polarised, cell with vacuum): from 9 s to 15 s (both of those: 4 steps) on 16 vCPUs (AMD EPYC), summing to 62 s.", "r²SCAN+rVV10 single point with band energies (9 atoms, 81 k-points, bands at 50 k-points, spin-polarised, cell with vacuum): 20 s on 16 vCPUs (AMD EPYC).", "Together these used 2.9 vCPU-hours."]}}